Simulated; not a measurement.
{"formula": "Ti2NiPt2CuAl2", "space_group": "P-4m2", "property": "orbital make-up of the electronic states", "method": {"name": "r²SCAN, with Löwdin's projections of the states", "program": "our DFT code", "known_error": "In our tests on 61 crystals, our DFT code and VASP agreed within 0.05 eV on a centre and 1 point on a share nine times in ten, but another choice of orbitals often changes a share by 10 to 60% of itself, and typically moves a centre by 0.1 eV, or by 0.3 for an early metal's d and 0.7 for a metal's p."}, "notes": ["Our DFT code projects the states on free atoms' orbitals, made orthogonal by Löwdin's method, and our own script averages over energy, so counts and shares are approximate.", "A shell's centre is the mean energy of the middle 80% of its filled states, over all its element's atoms, and its marks are the means around their 10% and 90% points. Its count includes its share of the bonds, so a formally empty shell has one too.", "Energies are from the Fermi level, and states are counted down to −12 eV, or −17 for Ti 3d and Al 3p. A shell may have gaps between its marks, so its centre is a mean and needn't be a level. Weight in a distant band can pull a mark far out, and the centre too.", "Densities of states are of both spins, and are converged to about 5%, except beside narrow peaks and in dips. Those at the Fermi level are averaged over about 0.1 eV, so beside a steep edge they take in its tail.", "The rest of the states lies in shells that aren't named, such as most elements' outer s, or in no orbital, as between the atoms. Most metals' empty p shells aren't projected on, so their neighbours' counts and shares take in part of that weight.", "These states are calculated without spin–orbit coupling, which would split Pt 5d."], "caution": "The crystal's structure or ground state is in some doubt; see the notes after the results.", "values": {"filled_shells": {"Ti 3d": {"electrons_per_atom": 2.9, "centre_eV": -2.62, "lower_mark_eV": -5.8, "upper_mark_eV": -0.3}, "Ni 3d": {"electrons_per_atom": 8.9, "centre_eV": -2.03, "lower_mark_eV": -3.4, "upper_mark_eV": -0.6}, "Pt 5d": {"electrons_per_atom": 8.9, "centre_eV": -4.6, "lower_mark_eV": -6.0, "upper_mark_eV": -2.5}, "Cu 3d": {"electrons_per_atom": 9.7, "centre_eV": -3.45, "lower_mark_eV": -4.7, "upper_mark_eV": -2.3}, "Al 3p": {"electrons_per_atom": 2.6, "centre_eV": -3.93, "lower_mark_eV": -6.9, "upper_mark_eV": -0.8}}, "states_at_the_fermi_level_per_eV_per_atom": 0.54, "mean_states_per_eV_per_atom_in_ranges_from_the_fermi_level": {"−1.5 to 0 eV": 0.55, "−0.3 to 0 eV": 0.63, "0 to 0.3 eV": 0.5, "0 to 1.5 eV": 0.9}, "shares_at_the_fermi_level_percent": {"Ti 3d": 43, "Ni 3d": 24, "Pt 5d": 12, "Al 3p": 11, "Cu 3d": 3, "the rest": 8}, "states_at_the_fermi_level_per_eV_per_atom_of_its_element": {"Ti 3d": 0.94, "Ni 3d": 1.02, "Pt 5d": 0.26, "Cu 3d": 0.12, "Al 3p": 0.23}}, "structure": {"cell": {"a": 4.334, "c": 6.008}, "sites": [["Ti", "2g", 0, 0.5, 0.245], ["Ni", "1a", 0, 0, 0], ["Pt", "1b", 0.5, 0.5, 0], ["Pt", "1d", 0, 0, 0.5], ["Cu", "1c", 0.5, 0.5, 0.5], ["Al", "2g", 0, 0.5, 0.7506]], "relaxed_in": "r²SCAN", "starting_structure": "a calculated one from the Open Quantum Materials Database"}, "ground_state": {"method": "r²SCAN", "program": "our DFT code", "energy_above_hull_meV_per_atom": 9, "magnetic_order": "antiferromagnetic", "kind_of_order_is_decided_in_this_method": false}, "notes_on_the_results": {"notes": ["Within 1.5 eV of the Fermi level the density of states, per eV and atom and averaged over about 0.1 eV, is highest (1.87) at +1.25 eV. Within 1.5 eV of the Fermi level it is lowest (0.31) at +0.45 eV.", "The remaining notes are on the crystal's structure and ground state.", "The magnetic order is undecided, since the lowest states are too close to rank with confidence. Only some starts reach its moments, and DFT often gives such a metal moments that the real one lacks, so this one's may not be real."]}, "run_times": {"this_property": ["Our DFT code, r²SCAN single point with density of states (16 atoms, 192 k-points, 1,350-point k-mesh for the density of states, spin-polarised): 67 s on 16 vCPUs (AMD EPYC)."]}}